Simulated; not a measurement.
{"formula": "SrPdH3", "space_group": "Pm-3m", "property": "optical response and colour of a metal", "method": {"name": "r²SCAN", "program": "dft", "known_error": "In our tests on 21 metals, its reflectance near 633 nm missed the measured one by 4 percentage points in the median, but by 19 to 28 in copper, TiN and AuAl₂, and in an earlier test by 38 in VN."}, "notes": ["The spectrum is that of independent particles, without local fields or spin–orbit coupling. The free electrons' damping isn't calculated, but taken as 0.1 eV. The transitions between bands are smeared by 0.1 eV, and their lifetimes, which would smooth peaks and dips, are left out.", "A reflectance is a flat surface's at normal incidence, and the colour is that of its mirror reflection in daylight. They and ε are means over polarisations. The film is free-standing and has that mean ε, and the sunlight is AM1.5G. The sphere is far smaller than the wavelength, and a value for a range is a mean over photon energy. The dip is the lowest clear local minimum from 390 to 750 nm, and its place is only rough.", "The lowest plasmon is taken as the first energy at which ε₁ rises through zero with an ε₂ under 2, or under 5 if that zero is sharp. The strongest peak of energy loss can lie far higher."], "structure": {"cell": {"a": 3.824}, "sites": [["Sr", "1a", 0, 0, 0], ["Pd", "1b", 0.5, 0.5, 0.5], ["H", "3c", 0, 0.5, 0.5]], "relaxed_in": "r²SCAN", "starting_structure": "a calculated one from the Materials Project"}, "values": {"unscreened_plasma_energy_of_free_electrons_eV": 5.6, "lowest_plasmon_eV": 2.23, "interband_onset_eV": null, "width_of_clear_window_above_plasmon_eV": 0.08, "reflectance_percent": {"450 nm": 15, "550 nm": 13, "633 nm": 86, "650 nm": 87}, "permittivity_at_633_nm": {"ε1": -3.2, "ε2": 0.59}, "dip_in_reflectance": {"wavelength_nm": 530, "reflectance_percent": 8}, "interband_ε2": {"0.5 eV": 14, "0.75 eV": 14, "1 eV": 3.4, "1.25 eV": 1.3, "1.5 eV": 0.61, "2 eV": 0.16, "3 eV": 3.1, "5 eV": 2.4}, "plasmonic_quality_−ε1/ε2_at_633_nm": 5.4, "colour_CIELAB": {"L*": 65, "a*": 53, "b*": 36, "C*": 64}, "sunlight_absorbed_by_an_opaque_piece_percent": 33, "daylight_through_a_10_nm_film_percent": 88, "absorption_of_a_small_sphere_in_water_um2_per_um3": {"400 to 700 nm": 46, "700 to 1350 nm": 5.1}, "mean_interband_ε2_from_800_to_2500_nm": 7.1}, "ground_state": {"method": "r²SCAN", "program": "dft", "energy_above_hull_meV_per_atom": 0, "magnetic_order": "none"}, "notes_on_the_results": {"notes": ["With the transitions between bands, the lowest plasmon lies at 2.23 eV, where the mean ε₁ rises through zero and ε₂, with the free electrons' part, is 0.93.", "Up to 8 eV, the mean ε₂ of the transitions between bands has local peaks of 24 at 0.6 eV, 5.6 at 4.4 eV and 3.8 at 6.1 eV. It is already over 1 at 0.3 eV, the lowest energy that is looked at, so no onset is given. But it falls under 1 higher up. Counting only energies below 5 eV, it stays there longest from 1.34 eV, and that stretch ends at 2.31 eV. It stays under 1 from the plasmon up to 2.31 eV, which is a clear window of 0.08 eV, less than the transitions are smeared by.", "Between 0.5 and 5 eV, a small sphere of it in water absorbs with its most prominent peak at 1.93 eV, where its cross-section for each volume is 335 μm² per μm³ and ε is −3.5 + 0.62i. The sphere's plasmon needs ε₁ near −3.5 and a small ε₂."]}, "run_times": {"this_property": ["r²SCAN single point with independent-particle optics (5 atoms, 11×11×11 k-mesh, 46 bands, k·p interpolation between the k-points): 10 s on 4 vCPUs (AMD EPYC)."]}}